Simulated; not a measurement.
{"formula": "Hg2TiV2S6", "space_group": "C2/m", "property": "magnetic ground state among collinear orders", "method": {"name": "r²SCAN+rVV10", "program": "dft", "known_error": "On metals of V to Ni other than oxides and halides in our tests, it told rightly whether a magnet has a net moment or is an antiferromagnet in 82 of 96, made strong magnets' net moments 14% too large on average, and gave moments to 13 of 22 that have no magnetic order. Its competing phases and elements may have used any of our builds. Put on one zero, their energies agreed within 0.13 meV per atom in nine of ten, but about one magnetic run in fifty ended in another state."}, "notes": ["The moments are spins alone, and a site's is that within a sphere whose radius is about 0.4 of its atom's shortest bond.", "A label such as S1 counts that element's sites, in the structure's order.", "The values with spin–orbit coupling rest on a further run, with no atom moved and the spins started along c. All the others leave it out.", "The polarisation is averaged over about 0.1 eV.", "Moments that are too large can reverse the polarisation's sign, as they do in iron.", "In our tests, without rVV10, r²SCAN made most magnetic metals' net moments too large, a few by over half. A weak moment can be several times too large, and even a large one may not be real.", "Without a U, r²SCAN+rVV10 can turn an insulating sulfide or selenide with moments into a metal, as r²SCAN did GaV₄S₈ in our tests, though most such metals had no gap in HSE06 either."], "caution": "Some of these results are doubtful; see the notes after them.", "values": {"magnetic_order": "ferromagnetic", "kind_of_order_is_decided_in_this_method": false, "net_moment_μB_per_formula_unit": 2.54, "magnetisation_T": 0.12, "site_moments_μB": {"Ti": 0.17, "V": 1.21, "S1": -0.08, "S2": -0.08}, "spin_polarisation_at_fermi_level_percent": 82, "with_spin_orbit": {"sizes_of_spin_moments_μB": {"Ti": 0.17, "V": 1.21}, "net_spin_moment_μB_per_formula_unit": 2.58}, "without_it_on_the_same_k_points": {"sizes_of_spin_moments_μB": {"Ti": 0.17, "V": 1.21}, "net_spin_moment_μB_per_formula_unit": 2.57}, "list_of_orders": [{"order": "parallel spins", "energy_meV_per_magnetic_atom": 0}, {"order": "spins opposed in none of the V–V pairs at 3.18 Å, none at 3.38 Å and all at 8.71 Å", "energy_meV_per_magnetic_atom": 3.3}, {"order": "spins opposed in none of the V–V pairs at 3.18 Å, all at 3.38 Å and all at 8.71 Å", "energy_meV_per_magnetic_atom": 44}, {"order": "spins opposed in none of the V–V pairs at 3.18 Å, all at 3.38 Å and none at 8.71 Å", "energy_meV_per_magnetic_atom": 45}, {"order": "spins opposed in all of the V–V pairs at 3.18 Å, half at 3.38 Å and half at 8.71 Å", "energy_meV_per_magnetic_atom": 81}]}, "structure": {"cell": {"a": 5.711, "b": 9.975, "c": 9.109, "beta": 110.93}, "sites": [["Hg", "4g", 0, 0.2474, 0], ["Ti", "2c", 0, 0, 0.5], ["V", "4h", 0, 0.3404, 0.5], ["S", "4i", 0.238, 0, 0.3264], ["S", "8j", 0.2607, 0.1686, 0.6638]], "relaxed_in": "r²SCAN+rVV10", "starting_structure": "a calculated one from the Alexandria database"}, "ground_state": {"method": "r²SCAN+rVV10", "program": "dft", "energy_above_hull_meV_per_atom": 89}, "notes_on_the_results": {"notes": ["By their coarse meshes of k-points, the list's energies can be several meV off.", "The crystal's relaxation moved far from the starting structure.", "The crystal's strongest bonds, judged by their lengths, formed layers before its relaxation, and now form a three-dimensional network.", "The magnetic order is undecided, since the lowest states are too close to rank with confidence. One of them has opposed spins and no net moment, and the values are for another.", "This is the lowest state found from 17 collinear starts. The list's distances and energies, per V, are from rougher runs with fewer k-points, on the structure relaxed from parallel spins. With the two compared states relaxed and with the full k-points, the best other state lies 3.8 meV per V higher. The list leaves out further states, from +53 up."]}}